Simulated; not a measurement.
{"formula": "K2Ag2PuS4", "space_group": "C2/m", "property": "orbital make-up of the electronic states", "method": {"name": "r²SCAN, with Löwdin's projections of the states", "program": "our DFT code", "known_error": "In our tests on 61 crystals, our DFT code and VASP agreed within 0.05 eV on a centre and 1 point on a share nine times in ten, but another choice of orbitals often changes a share by 10 to 60% of itself, and typically moves a centre by 0.1 eV, or by 0.3 for an early metal's d and 0.7 for a metal's p."}, "notes": ["Our DFT code projects the states on free atoms' orbitals, made orthogonal by Löwdin's method, and our own script averages over energy, so counts and shares are approximate.", "A shell's centre is the mean energy of the middle 80% of its filled states, over all its element's atoms, and its marks are the means around their 10% and 90% points. Its count includes its share of the bonds, so a formally empty shell has one too.", "Energies are from the valence-band top, and states are counted down to −12 eV, or −17 for K 3p, Pu 6d and S 3p. A shell may have gaps between its marks, so its centre is a mean and needn't be a level. Weight in a distant band can pull a mark far out, and the centre too.", "In reality the 5f states of Pu are much changed by spin–orbit coupling and by correlation, which are left out, so their figures are only a rough guide.", "The shares of the highest filled and the lowest empty state are means over any states that are degenerate with them. Those within 0.3 eV can differ, since a flatter band nearby can outweigh that state.", "The rest of the states lies in shells that aren't named, such as most elements' outer s, or in no orbital, as between the atoms. Most metals' empty p shells aren't projected on, so their neighbours' counts and shares take in part of that weight.", "The d shell of Pu is wide enough to take in part of the neighbours' states, so its weight in the filled states can be too high.", "The remaining notes are on the crystal's structure and ground state.", "A partly filled 5f shell has several states in r²SCAN, and a calculation can end in one that is up to 0.1 eV per atom above the lowest, with another gap and another ranking of the magnetic orders.", "r²SCAN puts the filled 5f levels of plutonium too high and the empty ones too low, so the real gap may be much wider than r²SCAN's.", "r²SCAN can choose the wrong magnetic order, or give one to a crystal that really has none."], "caution": "The crystal's structure or ground state is in some doubt; see the notes after the results.", "structure": {"cell": {"a": 14.947, "b": 4.109, "c": 7.634, "beta": 110.82}, "sites": [["K", "4i", 0.1358, 0, 0.5665], ["Ag", "4i", 0.3198, 0, 0.02], ["Pu", "2a", 0, 0, 0], ["S", "4i", 0.1927, 0, 0.1945], ["S", "4i", 0.4912, 0, 0.2351]], "relaxed_in": "r²SCAN", "starting_structure": "a calculated one from the Alexandria database"}, "values": {"filled_shells": {"K 3p": {"electrons_per_atom": 6.0, "centre_eV": -13.71, "lower_mark_eV": -13.8, "upper_mark_eV": -13.6}, "Ag 4d": {"electrons_per_atom": 9.8, "centre_eV": -3.64, "lower_mark_eV": -4.7, "upper_mark_eV": -1.5}, "Pu 6d": {"electrons_per_atom": 2.4, "centre_eV": null, "lower_mark_eV": null, "upper_mark_eV": -1.4}, "Pu 5f": {"electrons_per_atom": 5.1, "centre_eV": -1.3, "lower_mark_eV": -2.3, "upper_mark_eV": -0.4}, "S 3p": {"electrons_per_atom": 4.8, "centre_eV": -2.29, "lower_mark_eV": -4.4, "upper_mark_eV": -0.6}}, "shares_within_0.3_eV_of_the_valence_band_top_percent": {"S 3p": 53, "Pu 5f": 24, "Ag 4d": 19, "Pu 6d": 2, "the rest": 2}, "shares_within_0.3_eV_of_the_conduction_band_bottom_percent": {"Pu 5f": 78, "S 3p": 16, "Ag 4d": 2, "Pu 6d": 1, "the rest": 3}, "shares_of_the_highest_filled_state_percent": {"S 3p": 67, "Ag 4d": 23, "Pu 5f": 8, "the rest": 1}, "shares_of_the_lowest_empty_state_percent": {"Pu 5f": 90, "S 3p": 8, "Ag 4d": 1, "the rest": 1}}, "ground_state": {"method": "r²SCAN", "program": "our DFT code", "energy_above_hull_meV_per_atom": 0, "magnetic_order": "antiferromagnetic", "kind_of_order_is_decided_in_this_method": false}, "notes_on_the_results": {"notes": ["Part of Pu 6d lies far down, among the s bands, which pull its lower mark down to −12.2 eV, and can pull its centre too, which comes out at −4.62 eV, so neither is given as a value.", "The highest energy at which K 3p holds most of the states is −13.58 eV, and the next band begins 0.75 eV above that.", "The remaining notes are on the crystal's structure and ground state.", "The ground state's moments on plutonium are the spins alone, without the orbital moments that spin–orbit coupling brings. The real moments on plutonium, and their order, may be quite different, or they may vanish.", "The magnetic order is undecided, since the lowest states are too close to rank with confidence."]}, "run_times": {"this_property": ["Our DFT code, r²SCAN single point with density of states (18 atoms, 8×8×8 k-mesh, 14×14×14 k-mesh for the density of states, spin-polarised): 4.3 min on 16 vCPUs (AMD EPYC)."]}}